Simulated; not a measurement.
{"formula": "Ag2SnV3S6", "space_group": "P-62m", "property": "magnetic ground state among collinear orders", "method": {"name": "r²SCAN", "program": "dft", "known_error": "On metals of V to Ni other than oxides and halides in our tests, it told rightly whether a magnet has a net moment or is an antiferromagnet in 82 of 96, made strong magnets' net moments 14% too large on average, and gave moments to 13 of 22 that have no magnetic order. Its competing phases and elements may have used any of our builds. Put on one zero, their energies agreed within 0.13 meV per atom in nine of ten, but about one magnetic run in fifty ended in another state."}, "notes": ["The moments are spins alone, and a site's is that within a sphere whose radius is about 0.4 of its atom's shortest bond.", "The values with spin–orbit coupling rest on a further run, with no atom moved and the spins started along c. All the others leave it out.", "Plain r²SCAN's moments in the antiferromagnetic metals that we tested were about right where the measured ones are large, but 1 to 2 μB too high where those are about 2 μB or less. Plain r²SCAN also gives moments, small or large, to many metals that have no magnetic order.", "Without a U, r²SCAN can turn an insulating sulfide or selenide with moments into a metal, as r²SCAN did GaV₄S₈ in our tests, though most such metals had no gap in HSE06 either."], "caution": "Some of these results are doubtful; see the notes after them.", "structure": {"cell": {"a": 5.503, "c": 8.099}, "sites": [["Ag", "2c", "1/3", "2/3", 0], ["Sn", "1a", 0, 0, 0], ["V", "3g", 0.3393, 0, 0.5], ["S", "2e", 0, 0, 0.3285], ["S", "4h", "1/3", "2/3", 0.3177]], "relaxed_in": "r²SCAN", "starting_structure": "a calculated one, made by putting other elements into a structure from the Materials Project or the Crystallography Open Database and relaxing it with the learned potential PET-OMat"}, "values": {"magnetic_order": "antiferromagnetic", "kind_of_order_is_decided_in_this_method": true, "net_moment_μB_per_formula_unit": 0.0, "site_moments_μB": {"V": [0.56, -0.56, 0.46, -0.46]}, "with_spin_orbit": {"sizes_of_spin_moments_μB": {"V": 0.5}}, "without_it_on_the_same_k_points": {"sizes_of_spin_moments_μB": {"V": 0.5}}, "list_of_orders": [{"order": "the ground state's order (spins opposed in 2/3 of the V–V pairs at 3.14 Å)", "energy_meV_per_magnetic_atom": -5.0}, {"order": "no moments", "energy_meV_per_magnetic_atom": 0}]}, "ground_state": {"method": "r²SCAN", "program": "dft", "energy_above_hull_meV_per_atom": 130}, "notes_on_the_results": {"notes": ["By their coarse meshes of k-points, the list's energies can be several meV off.", "Spins are opposed in 2/3 of the V–V pairs at 3.15 Å and in 2/3 at 3.23 Å. The spins form alternating (110) layers, 2.8 Å apart. DFT often gives a metal weak moments that the real one lacks, so this one's may not be real.", "This is the lowest state found from eight collinear starts. The list's distances and energies, per V, are from rougher runs with fewer k-points, on the structure relaxed from parallel spins. With the two compared states relaxed and with the full k-points, this state lies 4.5 meV per V below the state without moments.", "In its magnetic order, a distortion shifts atoms by up to 0.02 Å, which is averaged out in the structure that is given."]}}